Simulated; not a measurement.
{"formula": "La3Cu3Sb4", "space_group": "I-43d", "property": "point defect", "of": {"defect": "La on Cu's site"}, "method": {"name": "r²SCAN supercell at one k-point, searched from several starting structures in PBEsol, corrected for its size, and set against HSE06's band edges", "program": "VASP 6.6.1, with our DFT code for the band edges and the permittivity, and pydefect 0.10.1 for the correction"}, "notes": ["Charges from +2 to −2 were calculated, in a supercell of 60 atoms whose images lie 9.9 Å apart. There, at one mean-value k-point, away from Γ, VASP relaxed 19 defect structures with PBEsol, and then, with r²SCAN, the best at each charge that the defect held. A relaxation stops, often at its first step in the second functional, once it is predicted to gain under 4 meV more in the first or 8 meV in the second, and that gain is counted. One that runs out of steps may have up to 50 meV left. The size correction (after Kumagai and Oba) uses a static permittivity of 25, from our DFT code's perturbation theory with r²SCAN. That functional gives this crystal a direct gap of only 0.43 eV, so the permittivity is a rough one, from a coarse k-mesh that avoids the points of high symmetry.", "Only the nearest neighbours are listed, so longer bonds may be left out."], "caution": "Some of these results are doubtful; see the notes after them.", "structure": {"cell": {"a": 9.888}, "sites": [["La", "12a", 0.375, 0, 0.25], ["Cu", "12b", 0.875, 0, 0.25], ["Sb", "16c", 0.0779, 0.0779, 0.0779]], "relaxed_in": "r²SCAN", "starting_structure": "a calculated one from the Materials Project"}, "values": {"host_band_gap_eV": 0.54, "stable_charges": [2, 1], "further_charges_may_be_stable": true, "transition_levels": [{"charges": "+2/+1", "above_valence_band_eV": null, "below_conduction_band_eV": null}], "formation_energy_with_fermi_level_at_valence_band_top_eV": {"+2": 4.76, "+1": null}, "formation_energy_with_fermi_level_in_mid_gap_eV": 5.3, "growth_for_these_energies": {"favours_the_defect": "most", "chemical_potentials_from_elements_at_0_K_eV": {"La": -2.75, "Cu": 0.0}, "in_equilibrium_with": ["elemental Cu", "solid LaSb from the Materials Project"]}, "opposite_growth": {"chemical_potentials_from_elements_at_0_K_eV": {"La": -2.85, "Cu": 0.0}, "in_equilibrium_with": ["elemental Cu", "solid LaCuSb₂ from the Materials Project"], "adds_to_formation_energy_eV": 0.1}, "unpaired_electrons": {"+2": 0, "+1": 1}}, "ground_state": {"method": "r²SCAN", "program": "our DFT code", "energy_above_hull_meV_per_atom": 0, "magnetic_order": "none"}, "notes_on_the_results": {"notes": ["Aligned by the mean electrostatic potential, HSE06's valence-band top lies 0.15 eV below r²SCAN's, and its conduction-band bottom 0.02 eV below r²SCAN's, whose gap is 0.41 eV with the supercell's settings. These values leave out spin–orbit coupling, which narrows the ground state's gap by 0.10 eV. Unless it is said below, a deep level stays put while those edges move, so its depth changes by that edge's shift.", "It isn't known whether the defect can turn negative.", "At a charge of +2, it has 4 Sb at 2.97 to 3.00 Å and 4 La at 3.23 to 3.27 Å, where Cu had 4 Sb at 2.74 Å and 4 La at 3.03 Å. At a charge of +1, with one unpaired electron and 31% of the atoms' spin on one La, it has 4 Sb at 2.98 to 3.01 Å and 4 La at 3.16 to 3.19 Å, where Cu had 4 Sb at 2.74 Å and 4 La at 3.03 Å.", "The following capture's numbers are only for information, and aren't settled, since the energy of one of its two charges isn't. At a charge of +1 the defect can capture a hole from the valence-band top, which frees 0.38 eV. The atoms then move, by 2.1 amu^½ Å in mass-weighted distance, and give 0.08 eV to phonons, so the emission peaks at 0.29 eV. Of that relaxation, 0.02 eV is the correction for the cell's size, mostly for the ions' polarisation beyond it. The motion and its forces are only those within the cell. They relax too little within the cell for the phonons' energy to be told from noise, but by a classical estimate the band is 0.15 eV wide at half its height at 300 K. As it came, that energy is 14 meV, for a Huang–Rhys factor of 6.0, which is only for information. The two states' parabolas cross 0.27 eV up, which is the classical barrier to capture without light. Any error in HSE06's gap passes into these energies.", "Where La has a partly filled d or f shell, its levels are less sure, since r²SCAN misplaces such a shell. Much of the conduction-band bottom lies on La, whose 4f levels r²SCAN misplaces, so the defect's levels are less sure than usual.", "These further numbers aren't settled. By r²SCAN's own states, at +2, +1, 0, −1 and −2, (+1/0) lies 0.00 eV inside the conduction band.", "At a charge of +1 the electron settles on La, whose empty 4f levels r²SCAN puts too low, so that charge's energy and levels aren't settled. Whether a charge more negative than +1 is stable isn't known, since that turns on an energy that this method can't give.", "These numbers aren't settled, and are only for information. With the Fermi level at the valence-band top, the formation energy came out at 5.14 eV at a charge of +1, 5.67 eV or less at 0, 6.44 eV at −1 and 7.40 eV at −2. A bound isn't a run's energy, but that of the next charge with a weakly bound carrier added. Counted from the valence-band top, the runs put the level (+2/+1) at 0.38 eV.", "The remaining notes are on the crystal's structure and ground state.", "The ground state's band edges weren't searched for again with spin–orbit coupling, so its gap with that may be too wide.", "In r²SCAN, a gap as narrow as this crystal's is often half the real one, or less."], "on_the_method": {"known_error": "This sort of defect wasn't checked systematically, but donors' levels deeper than 0.1 eV were 0.4 eV from measured ones on average, and anion vacancies' 0.6 eV; formation energies were 0.5 eV off for Schottky and Frenkel pairs, nearly all in halides, and a like calculation of neutral oxygen vacancies was 0.8 eV off."}}, "run_times": {"this_property": ["Our DFT code, r²SCAN single point (20 atoms, 3×3×3 k-mesh): 12 s on 4 vCPUs (Intel Xeon 6975P-C).", "Our DFT code, HSE06 single point with band energies (20 atoms, 32 k-points, bands at 1 k-point): 5.2 min on 16 vCPUs (Intel Xeon).", "Our DFT code, r²SCAN single point with band energies (20 atoms, 4×4×4 k-mesh, bands at 4 k-points): 39 s on 4 vCPUs (Intel Xeon).", "Our DFT code, r²SCAN DFPT permittivity and Born charges with their ground state (20 atoms, 3×3×3 k-mesh): 15 min on 16 vCPUs (Intel Xeon).", "Our DFT code, r²SCAN DFPT Γ-point phonons with their ground state (20 atoms, 3×3×3 k-mesh): 24 min on 16 vCPUs (AMD EPYC).", "pydefect, finite-size charge corrections, 20 runs: 2 to 3 s each on 4 vCPUs (AMD EPYC), summing to 52 s.", "Its runs, timed or not, include those on the perfect crystal, and any on an element, but not those behind its hull of competing phases."]}}